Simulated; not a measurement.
{"material": "Ni₅Ga₃ on F-terminated diamond(110)", "family": "contacts to diamond", "design": {"semiconductor": "diamond", "face": "(110)", "contact": "Ni5Ga3", "termination": "F"}, "name": "Ni₅Ga₃ on F-terminated diamond(110)", "semiconductor": "diamond", "semiconductor_face": "(110)", "contact": "Ni5Ga3", "contact_structure": "relaxed from COD 1523251", "contact_space_group": "Cmmm", "spin": "none, so any magnetic order is left out", "terminating_element": "F", "segregated_element": null, "method": "Periodic cells of alternating semiconductor and contact, each with two interfaces and its own orientation of the contact, which takes the strain. The learned potential PET-MAD chose each cell's endings and arrangement. Our DFT code then relaxed all but the semiconductor's middle in r²SCAN (PAW, 480 eV). A barrier joins r²SCAN's Fermi level to the bulk's HSE06 band edges through the electrostatic potential in that middle, with spin–orbit coupling in the valence edge. It and the interface energy are means of the cell's two interfaces. The interface energy is against the bulk semiconductor and the strained contact, whose strain energy is the learned potential's, at the chemical potentials given, which are in the middle of any range that is left free, and against the pure element for any added atoms. That with no reservoir has each cell at the potentials that favour it least, of those that the two crystals allow. A relaxation has settled once its forces are under 0.12 eV/Å and the next step promises under 0.03 eV, or once they are under 0.35 eV/Å and two steps have gained under 0.03 eV.", "check_against_measurements": {"summary": "This method failed its comparison with measurements on such contacts. Against published hole barriers of 38 contacts on bare or terminated diamond, it was 0.62 eV off (root mean square), and 0.31 eV too high on average. The difference between two contacts or terminations was 0.66 eV off, which ties with the 0.67 eV of predicting none. Compounds and interface energies are unchecked. That comparison came before terminated faces were made to keep their order, and a rerun of most of those cases was no better. The calculated gap is 5.30 eV, against a measured 5.47 (as quoted by Baumann and Nemanich, Journal of Applied Physics 83, 2072, 1998). So these values are this method's, and aren't known to be a real contact's.", "properties": {}}, "notes": ["the interface energy includes the added atoms' binding, against their own gas or crystal, so it can be negative", "every interface is clean and at 0 K; the search lets the outer 3 to 4 Å of each crystal mix, which for a reactive metal can take up most or all of the contact, as that may be only 11 Å thick", "the search is short and can miss the lowest arrangement, and the barriers have no image lowering or band bending", "the k-mesh is shifted to leave out the zone's centre, so states at a band's very edge aren't sampled; a negative barrier means that the Fermi level lies in the band, and its size is rough", "VASP supplied the band edges' small steps from the k-mesh to the true extrema, and the spin–orbit shift", "each face has one terminating atom for each of its outer atoms, and the search favoured arrangements that keep that layer on it under the contact"], "caution": "Some of these results are doubtful; see the notes after them.", "electron_barrier_eV": 0.7, "hole_barrier_eV": 4.59, "hse06_band_gap_eV": 5.3, "interface_energy_J_per_m2": -3.1, "interface_energy_with_no_reservoir_J_per_m2": -2.82, "values_are": "means over the cells", "cells_without_a_result": 0, "barrier_standard_error_eV": 0.12, "barrier_standard_error_is": "from the 0.23 eV by which such a contact's cells usually scatter", "chemical_potentials_against_the_elements_eV": {"C": 0.0, "Ni": -0.29, "Ga": -0.48}, "cells": [{"contact_face": "(110)", "contact_strains_percent": [0.7, -3.7], "area_angstrom2": 35.9, "formula": "C104F16Ga16Ni20", "electron_barrier_eV": 0.52, "hole_barrier_eV": 4.78, "interface_energy_J_per_m2": -3.14, "k_mesh": [6, 6, 1], "largest_force_eV_per_angstrom": 0.254, "relaxation_settled": false, "thickest_mixed_layer_angstrom": 0.0, "contact_atoms": 36, "contact_atoms_over_3.6_angstrom_from_the_semiconductors": 36, "structure_from_the_learned_potential": {"lattice_angstrom": [[5.035, 3.561, 0.0], [-5.035, 3.561, 0.0], [-0.518, 1.91, 33.413]], "species": ["Ni", "Ni", "Ni", "Ni", "Ga", "Ga", "Ni", "Ni", "Ga", "Ga", "F", "F", "F", "F", "F", "F", "F", "F", "C", "C", "C", "C", "C", "C", "C", "C", "C", "C", "C", "C", "C", "C", "C", "C", "C", "C", "C", "C", "C", "C", "C", "C", "C", "C", "C", "C", "C", "C", "C", "C", "C", "C", "C", "C", "C", "C", "C", "C", "C", "C", "C", "C", "C", "C", "C", "C", "C", "C", "C", "C", "C", "C", "C", "C", "C", "C", "C", "C", "C", "C", "C", "C", "C", "C", "C", "C", "C", "C", "C", "C", "C", "C", "C", "C", "C", "C", "C", "C", "C", "C", "C", "C", "C", "C", "C", "C", "C", "C", "C", "C", "C", "C", "C", "C", "C", "C", "C", "C", "C", "C", "C", "C", "F", "F", "F", "F", "F", "F", "F", "F", "Ga", "Ga", "Ga", "Ga", "Ni", "Ni", "Ni", "Ni", "Ga", "Ga", "Ni", "Ni", "Ni", "Ni", "Ga", "Ga", "Ni", "Ni", "Ga", "Ga", "Ni", "Ni", "Ni", "Ni", "Ga", "Ga"], "cartesian_positions_angstrom": [[-0.052, 3.933, -14.238], [-0.076, 0.374, -14.164], [-2.64, 3.934, -14.187], [2.427, 3.934, -14.114], [1.184, 2.155, -13.009], [1.183, 5.718, -13.008], [-1.312, 2.287, -12.896], [-1.31, 5.576, -12.898], [3.696, 3.93, -11.766], [-1.256, 3.928, -11.348], [-0.004, 3.126, -9.413], [-2.529, 3.121, -9.412], [0.008, 6.673, -9.401], [2.52, 3.11, -9.41], [1.242, 1.412, -9.364], [-1.255, 4.977, -9.35], [-1.255, 1.42, -9.341], [1.267, 4.962, -9.361], [0.005, 3.602, -8.117], [-2.525, 3.602, -8.121], [0.001, 0.03, -8.118], [2.52, 3.593, -8.128], [-3.784, 4.432, -8.12], [1.264, 4.429, -8.114], [3.779, 4.419, -8.101], [-1.26, 4.413, -8.095], [-0.002, 2.651, -6.928], [-2.518, 2.653, -6.931], [0.002, 6.207, -6.926], [1.262, 5.351, -6.917], [1.258, 1.794, -6.923], [2.515, 2.656, -6.928], [-1.26, 1.791, -6.916], [-1.261, 5.356, -6.919], [1.257, 4.448, -5.658], [0.002, 3.558, -5.664], [-2.518, 3.563, -5.667], [-1.256, 4.447, -5.664], [-3.779, 4.449, -5.664], [2.515, 3.56, -5.662], [-5.037, 3.559, -5.666], [-1.261, 0.886, -5.66], [-0.003, 2.668, -4.404], [1.26, 5.342, -4.403], [2.517, 2.669, -4.404], [-0.0, 6.23, -4.405], [-2.518, 2.671, -4.407], [1.258, 1.78, -4.405], [-1.26, 5.341, -4.406], [-1.261, 1.779, -4.405], [-2.518, 3.561, -3.147], [1.259, 4.451, -3.147], [0.0, 0.0, -3.147], [-1.259, 4.451, -3.147], [0.0, 3.561, -3.147], [-1.259, 0.89, -3.147], [2.518, 3.561, -3.147], [1.259, 0.89, -3.147], [-1.259, 5.341, -1.888], [-2.518, 2.67, -1.888], [1.259, 1.78, -1.888], [0.0, 6.231, -1.888], [1.259, 5.341, -1.888], [0.0, 2.67, -1.888], [-1.259, 1.78, -1.888], [2.518, 2.67, -1.888], [0.0, 0.0, -0.629], [-1.259, 4.451, -0.629], [2.518, 3.561, -0.629], [1.259, 0.89, -0.629], [-2.518, 3.561, -0.629], [1.259, 4.451, -0.629], [0.0, 3.561, -0.629], [-1.259, 0.89, -0.629], [1.259, 1.78, 0.629], [0.0, 6.231, 0.629], [-1.259, 1.78, 0.629], [2.518, 2.67, 0.629], [-1.259, 5.341, 0.629], [-2.518, 2.67, 0.629], [1.259, 5.341, 0.629], [0.0, 2.67, 0.629], [2.518, 3.561, 1.888], [1.259, 0.89, 1.888], [0.0, 3.561, 1.888], [-1.259, 0.89, 1.888], [0.0, 0.0, 1.888], [-1.259, 4.451, 1.888], [-2.518, 3.561, 1.888], [1.259, 4.451, 1.888], [-1.259, 1.78, 3.147], [2.518, 2.67, 3.147], [1.259, 5.341, 3.147], [0.0, 2.67, 3.147], [1.259, 1.78, 3.147], [0.0, 6.231, 3.147], [-1.259, 5.341, 3.147], [-2.518, 2.67, 3.147], [2.519, 3.562, 4.398], [3.777, 4.449, 4.404], [-0.002, 0.001, 4.4], [-0.003, 3.562, 4.401], [-2.523, 3.565, 4.398], [1.259, 4.446, 4.402], [-3.782, 4.452, 4.404], [-1.262, 4.45, 4.404], [-0.004, 6.218, 5.659], [2.514, 2.659, 5.653], [-0.003, 2.654, 5.658], [-2.521, 2.656, 5.652], [-1.263, 1.797, 5.668], [1.258, 1.799, 5.667], [1.255, 5.359, 5.664], [-1.264, 5.361, 5.665], [2.516, 3.587, 6.841], [-2.521, 3.588, 6.84], [0.002, 0.021, 6.857], [-1.263, 4.415, 6.856], [3.776, 4.41, 6.86], [-3.777, 4.419, 6.864], [-0.001, 3.587, 6.848], [1.26, 4.416, 6.86], [-2.512, 3.026, 8.089], [2.511, 3.035, 8.095], [0.002, 6.59, 8.1], [-0.0, 3.044, 8.092], [-1.268, 4.892, 8.143], [1.256, 1.327, 8.156], [1.26, 4.888, 8.152], [-1.247, 1.328, 8.15], [2.577, 4.066, 10.237], [-2.51, 4.066, 10.282], [0.036, 2.29, 11.6], [0.035, 5.844, 11.596], [2.556, 2.3, 11.652], [-2.481, 2.271, 11.651], [1.124, 0.505, 12.793], [1.118, 4.067, 12.802], [-1.422, 4.064, 13.075], [-1.419, 0.506, 13.08], [-0.127, 2.284, 14.189], [-0.128, 5.845, 14.185], [-2.649, 2.285, 14.17], [2.388, 2.284, 14.167], [1.161, 0.504, 15.29], [1.161, 4.064, 15.293], [-1.421, 0.508, 15.554], [-1.42, 4.06, 15.552], [-0.351, 2.284, 16.716], [-0.356, 5.844, 16.692], [-2.884, 2.285, 16.706], [2.151, 2.284, 16.694], [0.705, 0.499, 17.877], [0.706, 4.068, 17.876], [3.149, 4.07, 18.084], [-1.887, 4.058, 18.084]]}, "structure_relaxed_in_r2scan": {"lattice_angstrom": [[5.035, 3.561, 0.0], [-5.035, 3.561, 0.0], [-0.439, 1.855, 35.184]], "species": ["Ni", "Ni", "Ni", "Ni", "Ga", "Ga", "Ni", "Ni", "Ga", "Ga", "F", "F", "F", "F", "F", "F", "F", "F", "C", "C", "C", "C", "C", "C", "C", "C", "C", "C", "C", "C", "C", "C", "C", "C", "C", "C", "C", "C", "C", "C", "C", "C", "C", "C", "C", "C", "C", "C", "C", "C", "C", "C", "C", "C", "C", "C", "C", "C", "C", "C", "C", "C", "C", "C", "C", "C", "C", "C", "C", "C", "C", "C", "C", "C", "C", "C", "C", "C", "C", "C", "C", "C", "C", "C", "C", "C", "C", "C", "C", "C", "C", "C", "C", "C", "C", "C", "C", "C", "C", "C", "C", "C", "C", "C", "C", "C", "C", "C", "C", "C", "C", "C", "C", "C", "C", "C", "C", "C", "C", "C", "C", "C", "F", "F", "F", "F", "F", "F", "F", "F", "Ga", "Ga", "Ga", "Ga", "Ni", "Ni", "Ni", "Ni", "Ga", "Ga", "Ni", "Ni", "Ni", "Ni", "Ga", "Ga", "Ni", "Ni", "Ga", "Ga", "Ni", "Ni", "Ni", "Ni", "Ga", "Ga"], "cartesian_positions_angstrom": [[-0.091, 3.938, -15.208], [-0.092, 0.382, -15.21], [-2.635, 3.939, -15.165], [2.401, 3.942, -15.164], [1.168, 2.157, -14.04], [1.163, 5.723, -14.039], [-1.328, 2.167, -13.924], [-1.327, 5.713, -13.919], [3.696, 3.942, -12.6], [-1.279, 3.938, -12.579], [-0.013, 3.076, -9.359], [-2.518, 3.084, -9.363], [-0.001, 6.642, -9.362], [2.519, 3.085, -9.363], [1.259, 1.364, -9.362], [-1.259, 4.93, -9.36], [-1.258, 1.379, -9.362], [1.252, 4.932, -9.363], [-0.001, 3.587, -8.119], [-2.518, 3.588, -8.119], [-0.002, 0.03, -8.12], [2.516, 3.592, -8.12], [-3.776, 4.423, -8.118], [1.256, 4.425, -8.12], [3.776, 4.427, -8.12], [-1.259, 4.423, -8.117], [-0.001, 2.657, -6.92], [-2.519, 2.657, -6.92], [-0.001, 6.221, -6.921], [1.257, 5.355, -6.921], [1.259, 1.794, -6.919], [2.516, 2.662, -6.922], [-1.26, 1.794, -6.92], [-1.261, 5.357, -6.92], [1.259, 4.451, -5.664], [0.0, 3.561, -5.662], [-2.518, 3.56, -5.663], [-1.26, 4.45, -5.663], [-3.777, 4.45, -5.663], [2.518, 3.562, -5.662], [-5.037, 3.563, -5.663], [-1.26, 0.892, -5.663], [-0.0, 2.669, -4.404], [1.258, 5.341, -4.405], [2.516, 2.671, -4.406], [-0.0, 6.232, -4.406], [-2.517, 2.669, -4.405], [1.258, 1.78, -4.405], [-1.259, 5.342, -4.406], [-1.259, 1.78, -4.405], [-2.518, 3.561, -3.147], [1.259, 4.451, -3.147], [0.0, 0.0, -3.147], [-1.259, 4.451, -3.147], [0.0, 3.561, -3.147], [-1.259, 0.89, -3.147], [2.518, 3.561, -3.147], [1.259, 0.89, -3.147], [-1.259, 5.341, -1.888], [-2.518, 2.67, -1.888], [1.259, 1.78, -1.888], [0.0, 6.231, -1.888], [1.259, 5.341, -1.888], [0.0, 2.67, -1.888], [-1.259, 1.78, -1.888], [2.518, 2.67, -1.888], [0.0, 0.0, -0.629], [-1.259, 4.451, -0.629], [2.518, 3.561, -0.629], [1.259, 0.89, -0.629], [-2.518, 3.561, -0.629], [1.259, 4.451, -0.629], [0.0, 3.561, -0.629], [-1.259, 0.89, -0.629], [1.259, 1.78, 0.629], [0.0, 6.231, 0.629], [-1.259, 1.78, 0.629], [2.518, 2.67, 0.629], [-1.259, 5.341, 0.629], [-2.518, 2.67, 0.629], [1.259, 5.341, 0.629], [0.0, 2.67, 0.629], [2.518, 3.561, 1.888], [1.259, 0.89, 1.888], [0.0, 3.561, 1.888], [-1.259, 0.89, 1.888], [0.0, 0.0, 1.888], [-1.259, 4.451, 1.888], [-2.518, 3.561, 1.888], [1.259, 4.451, 1.888], [-1.259, 1.78, 3.147], [2.518, 2.67, 3.147], [1.259, 5.341, 3.147], [0.0, 2.67, 3.147], [1.259, 1.78, 3.147], [0.0, 6.231, 3.147], [-1.259, 5.341, 3.147], [-2.518, 2.67, 3.147], [2.518, 3.562, 4.403], [3.776, 4.448, 4.402], [-0.0, 0.001, 4.404], [0.001, 3.562, 4.406], [-2.517, 3.562, 4.404], [1.26, 4.448, 4.403], [-3.776, 4.448, 4.403], [-1.258, 4.449, 4.405], [0.0, 6.22, 5.662], [2.518, 2.66, 5.661], [0.0, 2.656, 5.662], [-2.519, 2.656, 5.661], [-1.26, 1.792, 5.659], [1.261, 1.792, 5.66], [1.258, 5.353, 5.659], [-1.259, 5.354, 5.664], [2.515, 3.591, 6.861], [-2.516, 3.584, 6.861], [0.001, 0.028, 6.86], [-1.26, 4.425, 6.867], [3.776, 4.423, 6.858], [-3.774, 4.422, 6.858], [-0.003, 3.585, 6.866], [1.255, 4.425, 6.862], [-2.512, 3.07, 8.102], [2.516, 3.087, 8.107], [0.002, 6.648, 8.107], [-0.007, 3.078, 8.109], [-1.258, 4.937, 8.109], [1.26, 1.375, 8.1], [1.261, 4.93, 8.106], [-1.256, 1.371, 8.101], [2.781, 4.012, 11.103], [-3.349, 4.013, 11.125], [-0.024, 2.258, 12.297], [-0.024, 5.768, 12.294], [2.532, 2.168, 12.401], [-2.505, 2.296, 12.4], [1.082, 0.454, 13.606], [1.127, 4.013, 13.502], [-1.4, 4.013, 13.784], [-1.429, 0.453, 13.837], [-0.129, 2.239, 14.95], [-0.131, 5.788, 14.947], [-2.654, 2.252, 14.879], [2.382, 2.215, 14.881], [1.186, 0.452, 16.07], [1.195, 4.015, 16.007], [-1.404, 0.455, 16.296], [-1.406, 4.013, 16.281], [-0.34, 2.24, 17.465], [-0.341, 5.789, 17.463], [-2.861, 2.227, 17.429], [2.173, 2.241, 17.426], [0.748, 0.453, 18.641], [0.751, 4.016, 18.64], [3.185, 4.013, 18.86], [-1.854, 4.016, 18.853]]}}, {"contact_face": "(021)", "contact_strains_percent": [6.5, -4.0], "area_angstrom2": 35.9, "formula": "C120F16Ga18Ni26", "electron_barrier_eV": 0.63, "hole_barrier_eV": 4.67, "interface_energy_J_per_m2": -3.18, "k_mesh": [6, 6, 1], "largest_force_eV_per_angstrom": 0.292, "relaxation_settled": true, "thickest_mixed_layer_angstrom": 0.0, "contact_atoms": 44, "contact_atoms_over_3.6_angstrom_from_the_semiconductors": 44, "structure_from_the_learned_potential": {"lattice_angstrom": [[5.035, 3.561, 0.0], [-5.035, 3.561, 0.0], [-0.048, 3.577, 37.829]], "species": ["Ga", "Ga", "Ni", "Ga", "Ni", "Ni", "Ni", "Ni", "Ga", "Ni", "Ga", "Ga", "F", "F", "F", "F", "F", "F", "F", "F", "C", "C", "C", "C", "C", "C", "C", "C", "C", "C", "C", "C", "C", "C", "C", "C", "C", "C", "C", "C", "C", "C", "C", "C", "C", "C", "C", "C", "C", "C", "C", "C", "C", "C", "C", "C", "C", "C", "C", "C", "C", "C", "C", "C", "C", "C", "C", "C", "C", "C", "C", "C", "C", "C", "C", "C", "C", "C", "C", "C", "C", "C", "C", "C", "C", "C", "C", "C", "C", "C", "C", "C", "C", "C", "C", "C", "C", "C", "C", "C", "C", "C", "C", "C", "C", "C", "C", "C", "C", "C", "C", "C", "C", "C", "C", "C", "C", "C", "C", "C", "C", "C", "C", "C", "C", "C", "C", "C", "C", "C", "C", "C", "C", "C", "C", "C", "C", "C", "C", "C", "F", "F", "F", "F", "F", "F", "F", "F", "Ga", "Ga", "Ni", "Ga", "Ni", "Ni", "Ni", "Ni", "Ga", "Ni", "Ga", "Ga", "Ni", "Ni", "Ni", "Ni", "Ga", "Ni", "Ga", "Ga", "Ni", "Ni", "Ni", "Ni", "Ga", "Ni", "Ga", "Ga", "Ni", "Ni", "Ni", "Ni"], "cartesian_positions_angstrom": [[-1.121, 2.096, -15.855], [1.275, 5.657, -15.732], [1.257, 2.095, -15.722], [-1.39, 5.658, -15.54], [0.003, 3.85, -14.367], [0.001, 0.346, -14.364], [2.512, 4.03, -14.36], [-2.523, 3.725, -14.36], [1.407, 2.097, -13.304], [-1.273, 5.654, -13.194], [-1.211, 2.096, -13.121], [1.095, 5.658, -13.074], [-1.254, 4.896, -10.674], [1.263, 4.892, -10.662], [1.249, 1.334, -10.655], [-1.259, 1.321, -10.654], [0.012, 6.742, -10.616], [2.504, 3.183, -10.607], [0.005, 3.19, -10.597], [-2.522, 3.193, -10.596], [-1.257, 5.369, -9.387], [1.262, 5.374, -9.381], [1.258, 1.817, -9.381], [2.518, 2.641, -9.369], [-1.26, 1.811, -9.375], [0.001, 6.203, -9.369], [-2.516, 2.644, -9.359], [-0.003, 2.64, -9.358], [-1.258, 4.436, -8.182], [-3.778, 4.437, -8.183], [1.256, 4.438, -8.182], [3.776, 4.434, -8.179], [-2.517, 3.576, -8.168], [0.004, 0.011, -8.176], [2.518, 3.573, -8.175], [0.002, 3.574, -8.171], [1.259, 1.78, -6.919], [-1.256, 5.34, -6.918], [-2.517, 2.67, -6.915], [1.262, 5.339, -6.918], [-1.258, 1.778, -6.916], [0.0, 6.232, -6.917], [-0.002, 2.669, -6.915], [2.518, 2.67, -6.917], [0.001, 3.561, -5.659], [0.002, -0.002, -5.661], [-1.259, 4.452, -5.662], [-3.775, 4.451, -5.662], [1.26, 4.451, -5.663], [-2.516, 3.56, -5.661], [2.519, 3.558, -5.659], [-1.258, 0.888, -5.661], [1.261, 1.78, -4.407], [2.519, 2.669, -4.402], [0.002, 2.666, -4.404], [-1.259, 5.343, -4.404], [1.259, 5.338, -4.406], [-2.517, 2.666, -4.406], [-1.257, 1.779, -4.405], [0.0, 6.23, -4.407], [-2.518, 3.561, -3.147], [1.259, 4.451, -3.147], [0.0, 0.0, -3.147], [-1.259, 4.451, -3.147], [0.0, 3.561, -3.147], [-1.259, 0.89, -3.147], [2.518, 3.561, -3.147], [1.259, 0.89, -3.147], [-1.259, 5.341, -1.888], [-2.518, 2.67, -1.888], [1.259, 1.78, -1.888], [0.0, 6.231, -1.888], [1.259, 5.341, -1.888], [0.0, 2.67, -1.888], [-1.259, 1.78, -1.888], [2.518, 2.67, -1.888], [0.0, 0.0, -0.629], [-1.259, 4.451, -0.629], [2.518, 3.561, -0.629], [1.259, 0.89, -0.629], [-2.518, 3.561, -0.629], [1.259, 4.451, -0.629], [0.0, 3.561, -0.629], [-1.259, 0.89, -0.629], [1.259, 1.78, 0.629], [0.0, 6.231, 0.629], [-1.259, 1.78, 0.629], [2.518, 2.67, 0.629], [-1.259, 5.341, 0.629], [-2.518, 2.67, 0.629], [1.259, 5.341, 0.629], [0.0, 2.67, 0.629], [2.518, 3.561, 1.888], [1.259, 0.89, 1.888], [0.0, 3.561, 1.888], [-1.259, 0.89, 1.888], [0.0, 0.0, 1.888], [-1.259, 4.451, 1.888], [-2.518, 3.561, 1.888], [1.259, 4.451, 1.888], [-1.259, 1.78, 3.147], [2.518, 2.67, 3.147], [1.259, 5.341, 3.147], [0.0, 2.67, 3.147], [1.259, 1.78, 3.147], [0.0, 6.231, 3.147], [-1.259, 5.341, 3.147], [-2.518, 2.67, 3.147], [-0.001, 0.002, 4.408], [-0.0, 3.561, 4.402], [1.257, 4.447, 4.408], [-1.256, 4.45, 4.404], [-2.518, 3.564, 4.406], [3.776, 4.451, 4.408], [-3.778, 4.45, 4.404], [2.518, 3.564, 4.406], [-0.002, 6.231, 5.661], [2.513, 2.671, 5.66], [1.259, 5.342, 5.664], [0.001, 2.676, 5.658], [1.253, 1.779, 5.662], [-2.518, 2.673, 5.664], [-1.263, 5.342, 5.661], [-1.258, 1.787, 5.662], [-0.004, 0.013, 6.916], [2.513, 3.576, 6.915], [-2.522, 3.573, 6.917], [-0.002, 3.576, 6.915], [3.774, 4.44, 6.923], [1.258, 4.44, 6.928], [-1.264, 4.437, 6.924], [-3.778, 4.434, 6.922], [2.514, 2.646, 8.102], [-0.002, 6.203, 8.106], [-1.265, 1.82, 8.126], [1.256, 1.815, 8.116], [-1.263, 5.378, 8.122], [-0.001, 2.647, 8.105], [-2.523, 2.651, 8.107], [1.259, 5.377, 8.131], [-0.017, 6.756, 9.348], [2.513, 3.2, 9.342], [0.006, 3.198, 9.347], [-2.537, 3.212, 9.342], [-1.253, 1.343, 9.41], [1.249, 1.342, 9.407], [-1.252, 4.892, 9.412], [1.253, 4.908, 9.428], [-1.13, 5.677, 11.8], [1.174, 2.113, 11.85], [1.239, 5.674, 11.905], [-1.443, 2.116, 12.031], [-2.544, 4.05, 13.086], [2.492, 3.742, 13.084], [-0.032, 0.364, 13.089], [-0.033, 3.869, 13.09], [1.364, 5.676, 14.256], [-1.283, 2.114, 14.445], [-1.299, 5.675, 14.455], [1.095, 2.114, 14.58], [-2.551, 3.881, 15.698], [2.484, 3.906, 15.697], [-0.032, 0.191, 15.696], [-0.032, 4.034, 15.696], [-1.152, 2.114, 16.855], [1.228, 2.113, 16.988], [1.224, 5.673, 16.982], [-1.432, 5.674, 17.142], [-0.036, 3.893, 18.276], [-0.036, 0.332, 18.276], [-2.553, 3.75, 18.276], [2.482, 4.036, 18.276], [1.36, 2.113, 19.41], [-1.301, 5.673, 19.564], [-1.294, 2.112, 19.567], [1.08, 5.674, 19.696], [2.478, 3.904, 20.854], [-2.557, 3.881, 20.854], [-0.04, 3.752, 20.857], [-0.041, 0.473, 20.856]]}, "structure_relaxed_in_r2scan": {"lattice_angstrom": [[5.035, 3.561, 0.0], [-5.035, 3.561, 0.0], [-0.043, 3.6, 39.466]], "species": ["Ga", "Ga", "Ni", "Ga", "Ni", "Ni", "Ni", "Ni", "Ga", "Ni", "Ga", "Ga", "F", "F", "F", "F", "F", "F", "F", "F", "C", "C", "C", "C", "C", "C", "C", "C", "C", "C", "C", "C", "C", "C", "C", "C", "C", "C", "C", "C", "C", "C", "C", "C", "C", "C", "C", "C", "C", "C", "C", "C", "C", "C", "C", "C", "C", "C", "C", "C", "C", "C", "C", "C", "C", "C", "C", "C", "C", "C", "C", "C", "C", "C", "C", "C", "C", "C", "C", "C", "C", "C", "C", "C", "C", "C", "C", "C", "C", "C", "C", "C", "C", "C", "C", "C", "C", "C", "C", "C", "C", "C", "C", "C", "C", "C", "C", "C", "C", "C", "C", "C", "C", "C", "C", "C", "C", "C", "C", "C", "C", "C", "C", "C", "C", "C", "C", "C", "C", "C", "C", "C", "C", "C", "C", "C", "C", "C", "C", "C", "F", "F", "F", "F", "F", "F", "F", "F", "Ga", "Ga", "Ni", "Ga", "Ni", "Ni", "Ni", "Ni", "Ga", "Ni", "Ga", "Ga", "Ni", "Ni", "Ni", "Ni", "Ga", "Ni", "Ga", "Ga", "Ni", "Ni", "Ni", "Ni", "Ga", "Ni", "Ga", "Ga", "Ni", "Ni", "Ni", "Ni"], "cartesian_positions_angstrom": [[-1.1, 2.126, -16.7], [1.3, 5.686, -16.568], [1.28, 2.126, -16.61], [-1.379, 5.685, -16.446], [0.021, 3.884, -15.268], [0.022, 0.37, -15.272], [2.545, 4.025, -15.267], [-2.489, 3.788, -15.264], [1.423, 2.125, -14.17], [-1.229, 5.697, -14.114], [-1.206, 2.123, -13.969], [1.137, 5.687, -13.929], [-1.254, 4.831, -10.606], [1.269, 4.84, -10.603], [1.252, 1.278, -10.61], [-1.25, 1.282, -10.609], [-0.008, 6.691, -10.635], [2.512, 3.124, -10.634], [-0.004, 3.135, -10.634], [-2.514, 3.13, -10.636], [-1.26, 5.364, -9.377], [1.26, 5.369, -9.372], [1.259, 1.803, -9.376], [2.517, 2.64, -9.38], [-1.256, 1.805, -9.376], [-0.002, 6.201, -9.384], [-2.515, 2.64, -9.385], [0.002, 2.641, -9.385], [-1.258, 4.438, -8.178], [-3.776, 4.438, -8.177], [1.257, 4.441, -8.177], [3.777, 4.44, -8.178], [-2.516, 3.572, -8.184], [-0.0, 0.012, -8.183], [2.517, 3.574, -8.18], [0.0, 3.572, -8.184], [1.26, 1.78, -6.921], [-1.259, 5.338, -6.921], [-2.517, 2.671, -6.923], [1.259, 5.341, -6.921], [-1.259, 1.78, -6.921], [-0.001, 6.23, -6.924], [0.001, 2.67, -6.925], [2.519, 2.67, -6.923], [0.001, 3.558, -5.664], [-0.0, -0.001, -5.664], [-1.258, 4.449, -5.664], [-3.778, 4.452, -5.663], [1.258, 4.452, -5.663], [-2.519, 3.562, -5.664], [2.517, 3.562, -5.664], [-1.259, 0.891, -5.664], [1.26, 1.78, -4.404], [2.519, 2.671, -4.406], [-0.0, 2.67, -4.405], [-1.259, 5.339, -4.406], [1.259, 5.34, -4.405], [-2.518, 2.671, -4.406], [-1.26, 1.78, -4.405], [-0.001, 6.231, -4.405], [-2.518, 3.561, -3.147], [1.259, 4.451, -3.147], [0.0, 0.0, -3.147], [-1.259, 4.451, -3.147], [0.0, 3.561, -3.147], [-1.259, 0.89, -3.147], [2.518, 3.561, -3.147], [1.259, 0.89, -3.147], [-1.259, 5.341, -1.888], [-2.518, 2.67, -1.888], [1.259, 1.78, -1.888], [0.0, 6.231, -1.888], [1.259, 5.341, -1.888], [0.0, 2.67, -1.888], [-1.259, 1.78, -1.888], [2.518, 2.67, -1.888], [0.0, 0.0, -0.629], [-1.259, 4.451, -0.629], [2.518, 3.561, -0.629], [1.259, 0.89, -0.629], [-2.518, 3.561, -0.629], [1.259, 4.451, -0.629], [0.0, 3.561, -0.629], [-1.259, 0.89, -0.629], [1.259, 1.78, 0.629], [0.0, 6.231, 0.629], [-1.259, 1.78, 0.629], [2.518, 2.67, 0.629], [-1.259, 5.341, 0.629], [-2.518, 2.67, 0.629], [1.259, 5.341, 0.629], [0.0, 2.67, 0.629], [2.518, 3.561, 1.888], [1.259, 0.89, 1.888], [0.0, 3.561, 1.888], [-1.259, 0.89, 1.888], [0.0, 0.0, 1.888], [-1.259, 4.451, 1.888], [-2.518, 3.561, 1.888], [1.259, 4.451, 1.888], [-1.259, 1.78, 3.147], [2.518, 2.67, 3.147], [1.259, 5.341, 3.147], [0.0, 2.67, 3.147], [1.259, 1.78, 3.147], [0.0, 6.231, 3.147], [-1.259, 5.341, 3.147], [-2.518, 2.67, 3.147], [-0.001, -0.0, 4.406], [0.002, 3.562, 4.404], [1.259, 4.454, 4.406], [-1.259, 4.45, 4.404], [-2.519, 3.561, 4.406], [3.776, 4.451, 4.405], [-3.778, 4.451, 4.405], [2.517, 3.562, 4.404], [-0.001, 6.231, 5.665], [2.52, 2.67, 5.661], [1.258, 5.342, 5.665], [-0.003, 2.671, 5.662], [1.258, 1.784, 5.66], [-2.519, 2.67, 5.664], [-1.258, 5.339, 5.662], [-1.261, 1.78, 5.663], [-0.001, 0.015, 6.922], [2.518, 3.573, 6.92], [-2.52, 3.574, 6.923], [0.002, 3.574, 6.921], [3.775, 4.44, 6.92], [1.261, 4.441, 6.922], [-1.259, 4.436, 6.918], [-3.778, 4.441, 6.917], [2.518, 2.64, 8.117], [-0.001, 6.205, 8.122], [-1.26, 1.807, 8.118], [1.259, 1.806, 8.116], [-1.258, 5.366, 8.114], [-0.0, 2.641, 8.119], [-2.518, 2.644, 8.125], [1.258, 5.371, 8.119], [-0.004, 6.707, 9.368], [2.519, 3.132, 9.368], [-0.006, 3.137, 9.368], [-2.518, 3.134, 9.376], [-1.259, 1.285, 9.354], [1.257, 1.285, 9.355], [-1.259, 4.841, 9.351], [1.269, 4.86, 9.359], [-1.149, 5.724, 12.522], [1.179, 2.167, 12.558], [1.214, 5.723, 12.66], [-1.447, 2.163, 12.745], [-2.564, 4.069, 13.808], [2.471, 3.82, 13.814], [-0.04, 0.409, 13.818], [-0.04, 3.919, 13.822], [1.356, 5.726, 14.995], [-1.302, 2.164, 15.172], [-1.327, 5.724, 15.143], [1.074, 2.164, 15.276], [-2.565, 3.948, 16.426], [2.471, 3.941, 16.427], [-0.048, 0.222, 16.414], [-0.048, 4.106, 16.415], [-1.155, 2.164, 17.581], [1.218, 2.164, 17.702], [1.215, 5.725, 17.725], [-1.447, 5.725, 17.902], [-0.032, 3.945, 19.012], [-0.032, 0.384, 19.012], [-2.551, 3.79, 19.009], [2.485, 4.1, 19.009], [1.382, 2.165, 20.13], [-1.282, 5.726, 20.328], [-1.282, 2.164, 20.299], [1.09, 5.725, 20.447], [2.497, 3.939, 21.592], [-2.538, 3.951, 21.591], [-0.017, 3.784, 21.609], [-0.016, 0.545, 21.609]]}}, {"contact_face": "(110)", "contact_strains_percent": [0.7, -3.7], "area_angstrom2": 53.8, "formula": "C144F24Ga27Ni37", "electron_barrier_eV": 0.82, "hole_barrier_eV": 4.48, "interface_energy_J_per_m2": -3.07, "rough_electron_barriers_at_the_semiconductors_upper_and_lower_faces_from_the_field_in_its_middle_eV": [0.75, 0.89], "k_mesh": [4, 4, 1], "largest_force_eV_per_angstrom": 0.441, "relaxation_settled": false, "thickest_mixed_layer_angstrom": 0.0, "contact_atoms": 64, "contact_atoms_over_3.6_angstrom_from_the_semiconductors": 64, "structure_from_the_learned_potential": {"lattice_angstrom": [[5.035, 3.561, 0.0], [-5.035, 7.121, 0.0], [2.648, -2.732, 33.884]], "species": ["Ga", "Ga", "Ga", "Ni", "Ni", "Ni", "Ni", "Ni", "Ni", "Ga", "Ga", "Ga", "Ni", "Ni", "Ni", "Ga", "Ga", "Ga", "F", "F", "F", "F", "F", "F", "F", "F", "F", "F", "F", "F", "C", "C", "C", "C", "C", "C", "C", "C", "C", "C", "C", "C", "C", "C", "C", "C", "C", "C", "C", "C", "C", "C", "C", "C", "C", "C", "C", "C", "C", "C", "C", "C", "C", "C", "C", "C", "C", "C", "C", "C", "C", "C", "C", "C", "C", "C", "C", "C", "C", "C", "C", "C", "C", "C", "C", "C", "C", "C", "C", "C", "C", "C", "C", "C", "C", "C", "C", "C", "C", "C", "C", "C", "C", "C", "C", "C", "C", "C", "C", "C", "C", "C", "C", "C", "C", "C", "C", "C", "C", "C", "C", "C", "C", "C", "C", "C", "C", "C", "C", "C", "C", "C", "C", "C", "C", "C", "C", "C", "C", "C", "C", "C", "C", "C", "C", "C", "C", "C", "C", "C", "C", "C", "C", "C", "C", "C", "C", "C", "C", "C", "C", "C", "C", "C", "C", "C", "C", "C", "C", "C", "C", "C", "C", "C", "F", "F", "F", "F", "F", "F", "F", "F", "F", "F", "F", "F", "Ga", "Ga", "Ga", "Ni", "Ga", "Ga", "Ga", "Ni", "Ni", "Ni", "Ni", "Ni", "Ni", "Ga", "Ga", "Ga", "Ni", "Ni", "Ni", "Ni", "Ni", "Ni", "Ga", "Ga", "Ga", "Ni", "Ni", "Ni", "Ni", "Ni", "Ni", "Ga", "Ga", "Ga", "Ni", "Ni", "Ni", "Ga", "Ga", "Ga", "Ni", "Ni", "Ni", "Ni", "Ni", "Ni"], "cartesian_positions_angstrom": [[-3.166, 4.844, -13.404], [0.194, 3.657, -13.403], [-1.486, 9.594, -13.396], [-2.34, 7.171, -13.21], [-0.659, 1.243, -13.21], [1.014, 5.989, -13.205], [-1.148, 5.194, -11.988], [0.527, 9.946, -11.987], [2.202, 4.013, -11.982], [3.031, 6.355, -11.952], [1.363, 1.604, -11.949], [-0.33, 7.539, -11.941], [1.713, 7.973, -10.951], [0.04, 3.218, -10.944], [-1.636, 9.16, -10.923], [4.197, 4.323, -10.668], [-2.514, 6.672, -10.651], [0.843, 5.498, -10.635], [-1.238, 8.442, -8.13], [-1.249, 4.882, -8.128], [1.267, 1.315, -8.131], [3.784, 4.858, -8.113], [2.531, 3.16, -8.112], [-0.005, 3.158, -8.117], [1.249, 4.851, -8.114], [1.262, 8.413, -8.11], [0.014, 10.274, -8.107], [2.518, 6.722, -8.109], [0.012, 6.722, -8.109], [-2.507, 6.75, -8.09], [-1.249, 8.932, -6.859], [2.526, 2.64, -6.856], [1.263, 1.807, -6.859], [0.011, 9.764, -6.85], [0.004, 2.64, -6.861], [-3.765, 5.367, -6.852], [-1.253, 5.367, -6.857], [-1.254, 1.808, -6.848], [1.258, 5.371, -6.858], [0.004, 6.209, -6.854], [2.519, 6.204, -6.855], [-2.509, 6.207, -6.842], [-3.767, 8.001, -5.656], [2.525, 3.571, -5.657], [-1.255, 7.999, -5.658], [-2.513, 7.133, -5.649], [1.263, 4.438, -5.661], [0.001, 3.572, -5.662], [1.262, 7.998, -5.656], [0.013, 0.014, -5.653], [3.785, 4.434, -5.657], [-1.259, 4.435, -5.658], [0.003, 7.136, -5.658], [-2.518, 3.572, -5.659], [2.519, 2.668, -4.402], [1.263, 1.781, -4.403], [-1.258, 5.339, -4.403], [-1.256, 8.907, -4.399], [-1.256, 1.78, -4.405], [-2.514, 6.231, -4.392], [0.003, 2.668, -4.402], [1.262, 8.902, -4.398], [0.004, 9.793, -4.399], [2.519, 6.229, -4.401], [-0.0, 6.233, -4.402], [1.258, 5.342, -4.397], [-2.518, 7.121, -3.147], [1.259, 8.011, -3.147], [2.518, 3.561, -3.147], [-3.777, 8.011, -3.147], [0.0, 3.561, -3.147], [3.777, 4.451, -3.147], [0.0, 7.121, -3.147], [-1.259, 4.451, -3.147], [0.0, 0.0, -3.147], [-1.259, 8.011, -3.147], [-2.518, 3.561, -3.147], [1.259, 4.451, -3.147], [-1.259, 8.902, -1.888], [-2.518, 6.231, -1.888], [3.777, 5.341, -1.888], [2.518, 2.67, -1.888], [1.259, 5.341, -1.888], [0.0, 2.67, -1.888], [-3.777, 5.341, -1.888], [0.0, 6.231, -1.888], [1.259, 1.78, -1.888], [0.0, 9.792, -1.888], [-1.259, 5.341, -1.888], [2.518, 6.231, -1.888], [0.0, 0.0, -0.629], [-1.259, 8.011, -0.629], [0.0, 3.561, -0.629], [3.777, 4.451, -0.629], [-2.518, 3.561, -0.629], [1.259, 4.451, -0.629], [-2.518, 7.121, -0.629], [1.259, 8.011, -0.629], [2.518, 3.561, -0.629], [1.259, 0.89, -0.629], [0.0, 7.121, -0.629], [-1.259, 4.451, -0.629], [1.259, 1.78, 0.629], [0.0, 9.792, 0.629], [1.259, 5.341, 0.629], [0.0, 2.67, 0.629], [-1.259, 5.341, 0.629], [2.518, 6.231, 0.629], [-1.259, 8.902, 0.629], [-2.518, 6.231, 0.629], [-1.259, 1.78, 0.629], [2.518, 2.67, 0.629], [-3.777, 5.341, 0.629], [0.0, 6.231, 0.629], [2.518, 3.561, 1.888], [1.259, 0.89, 1.888], [-2.518, 3.561, 1.888], [1.259, 4.451, 1.888], [0.0, 7.121, 1.888], [-1.259, 4.451, 1.888], [0.0, 0.0, 1.888], [-1.259, 8.011, 1.888], [0.0, 3.561, 1.888], [3.777, 4.451, 1.888], [-2.518, 7.121, 1.888], [1.259, 8.011, 1.888], [-1.259, 1.78, 3.147], [2.518, 2.67, 3.147], [-1.259, 5.341, 3.147], [2.518, 6.231, 3.147], [-3.777, 5.341, 3.147], [0.0, 6.231, 3.147], [1.259, 1.78, 3.147], [0.0, 9.792, 3.147], [1.259, 5.341, 3.147], [0.0, 2.67, 3.147], [-1.259, 8.902, 3.147], [-2.518, 6.231, 3.147], [-1.257, 8.007, 4.395], [-2.519, 7.124, 4.399], [1.255, 4.444, 4.403], [3.775, 4.449, 4.404], [-2.522, 3.558, 4.408], [1.254, 8.008, 4.399], [0.005, 0.007, 4.405], [-1.261, 4.446, 4.397], [-0.004, 3.559, 4.399], [-0.002, 7.116, 4.403], [2.516, 3.562, 4.398], [-3.772, 8.016, 4.394], [-1.258, 8.91, 5.653], [-1.258, 5.35, 5.649], [-3.779, 5.355, 5.654], [1.261, 1.791, 5.649], [-1.262, 1.792, 5.659], [0.0, 6.216, 5.663], [1.259, 5.353, 5.656], [2.518, 6.214, 5.667], [-2.516, 6.216, 5.662], [2.52, 2.658, 5.657], [-0.002, 9.777, 5.66], [-0.001, 2.653, 5.664], [1.258, 7.983, 6.837], [-1.262, 4.427, 6.839], [-1.261, 7.983, 6.841], [-3.78, 7.991, 6.843], [1.255, 4.426, 6.85], [3.776, 4.43, 6.848], [-2.522, 7.157, 6.867], [2.516, 3.599, 6.853], [-2.52, 3.595, 6.861], [-0.003, 3.599, 6.862], [-0.0, 7.154, 6.862], [-0.002, 0.034, 6.862], [1.254, 8.556, 8.069], [1.244, 1.428, 8.077], [-1.26, 4.989, 8.071], [1.263, 4.98, 8.087], [-1.242, 8.546, 8.073], [3.784, 4.972, 8.087], [-2.523, 6.696, 8.159], [2.507, 3.131, 8.14], [0.015, 6.683, 8.147], [0.017, 10.257, 8.153], [2.521, 6.689, 8.146], [0.001, 3.131, 8.162], [0.251, 4.045, 10.399], [1.541, 7.976, 10.496], [-1.884, 8.95, 10.537], [-2.739, 6.634, 10.821], [2.656, 5.662, 11.649], [0.778, 1.032, 11.63], [-0.598, 6.807, 11.677], [-1.543, 4.479, 11.754], [0.077, 9.281, 11.8], [1.864, 3.331, 11.819], [-0.388, 2.567, 12.921], [1.331, 7.266, 12.981], [-2.043, 8.446, 12.971], [-2.896, 6.078, 13.175], [3.827, 3.704, 13.2], [0.47, 4.869, 13.233], [0.051, 9.056, 14.304], [-1.638, 4.313, 14.296], [1.74, 3.113, 14.306], [0.887, 0.757, 14.295], [-0.783, 6.683, 14.304], [2.572, 5.497, 14.312], [-2.034, 8.492, 15.436], [1.321, 7.31, 15.446], [-0.356, 2.564, 15.42], [-2.895, 6.07, 15.658], [0.464, 4.873, 15.688], [3.819, 3.691, 15.679], [-0.026, 8.84, 16.833], [-1.704, 4.091, 16.83], [1.651, 2.901, 16.832], [0.815, 0.535, 16.828], [-0.866, 6.468, 16.832], [2.497, 5.283, 16.836], [-2.192, 8.051, 18.0], [1.163, 6.864, 18.002], [-0.513, 2.117, 18.0], [-3.051, 5.622, 18.218], [0.305, 4.434, 18.224], [3.662, 3.249, 18.224], [-0.102, 8.624, 19.364], [-1.783, 3.876, 19.362], [1.576, 2.689, 19.362], [-4.299, 7.434, 19.364], [-0.941, 6.247, 19.366], [2.413, 5.061, 19.368]]}, "structure_relaxed_in_r2scan": {"lattice_angstrom": [[5.035, 3.561, 0.0], [-5.035, 7.121, 0.0], [2.682, -2.693, 35.231]], "species": ["Ga", "Ga", "Ga", "Ni", "Ni", "Ni", "Ni", "Ni", "Ni", "Ga", "Ga", "Ga", "Ni", "Ni", "Ni", "Ga", "Ga", "Ga", "F", "F", "F", "F", "F", "F", "F", "F", "F", "F", "F", "F", "C", "C", "C", "C", "C", "C", "C", "C", "C", "C", "C", "C", "C", "C", "C", "C", "C", "C", "C", "C", "C", "C", "C", "C", "C", "C", "C", "C", "C", "C", "C", "C", "C", "C", "C", "C", "C", "C", "C", "C", "C", "C", "C", "C", "C", "C", "C", "C", "C", "C", "C", "C", "C", "C", "C", "C", "C", "C", "C", "C", "C", "C", "C", "C", "C", "C", "C", "C", "C", "C", "C", "C", "C", "C", "C", "C", "C", "C", "C", "C", "C", "C", "C", "C", "C", "C", "C", "C", "C", "C", "C", "C", "C", "C", "C", "C", "C", "C", "C", "C", "C", "C", "C", "C", "C", "C", "C", "C", "C", "C", "C", "C", "C", "C", "C", "C", "C", "C", "C", "C", "C", "C", "C", "C", "C", "C", "C", "C", "C", "C", "C", "C", "C", "C", "C", "C", "C", "C", "C", "C", "C", "C", "C", "C", "F", "F", "F", "F", "F", "F", "F", "F", "F", "F", "F", "F", "Ga", "Ga", "Ga", "Ni", "Ga", "Ga", "Ga", "Ni", "Ni", "Ni", "Ni", "Ni", "Ni", "Ga", "Ga", "Ga", "Ni", "Ni", "Ni", "Ni", "Ni", "Ni", "Ga", "Ga", "Ga", "Ni", "Ni", "Ni", "Ni", "Ni", "Ni", "Ga", "Ga", "Ga", "Ni", "Ni", "Ni", "Ga", "Ga", "Ga", "Ni", "Ni", "Ni", "Ni", "Ni", "Ni"], "cartesian_positions_angstrom": [[-3.179, 4.844, -14.111], [0.181, 3.656, -14.104], [-1.499, 9.592, -14.103], [-2.354, 7.171, -13.884], [-0.67, 1.235, -13.881], [1.003, 5.986, -13.884], [-1.162, 5.198, -12.684], [0.522, 9.944, -12.684], [2.198, 4.01, -12.67], [3.028, 6.365, -12.63], [1.355, 1.622, -12.618], [-0.33, 7.555, -12.624], [1.718, 7.991, -11.626], [0.034, 3.243, -11.621], [-1.634, 9.182, -11.618], [4.207, 4.332, -11.351], [-2.508, 6.702, -11.354], [0.842, 5.517, -11.356], [-1.256, 8.427, -8.114], [-1.249, 4.87, -8.119], [1.278, 1.302, -8.113], [3.78, 4.869, -8.102], [2.511, 3.15, -8.105], [-0.006, 3.16, -8.108], [1.263, 4.86, -8.101], [1.263, 8.44, -8.11], [-0.001, 10.27, -8.11], [2.52, 6.714, -8.104], [-0.002, 6.716, -8.109], [-2.527, 6.732, -8.095], [-1.257, 8.926, -6.868], [2.518, 2.642, -6.862], [1.26, 1.805, -6.866], [0.001, 9.765, -6.866], [0.001, 2.647, -6.867], [-3.774, 5.372, -6.862], [-1.256, 5.365, -6.87], [-1.256, 1.808, -6.859], [1.258, 5.37, -6.861], [-0.002, 6.21, -6.866], [2.521, 6.202, -6.863], [-2.514, 6.208, -6.862], [-3.778, 7.998, -5.665], [2.519, 3.572, -5.664], [-1.257, 8.0, -5.666], [-2.516, 7.134, -5.663], [1.258, 4.436, -5.665], [-0.001, 3.57, -5.664], [1.261, 7.997, -5.664], [-0.001, 0.007, -5.664], [3.779, 4.436, -5.663], [-1.26, 4.437, -5.668], [0.002, 7.131, -5.662], [-2.518, 3.57, -5.664], [2.517, 2.672, -4.403], [1.259, 1.777, -4.405], [-1.257, 5.335, -4.408], [-1.26, 8.9, -4.406], [-1.258, 1.779, -4.407], [-2.514, 6.232, -4.406], [-0.0, 2.671, -4.405], [1.262, 8.902, -4.407], [0.0, 9.791, -4.404], [2.519, 6.232, -4.406], [0.001, 6.232, -4.403], [1.26, 5.339, -4.406], [-2.518, 7.121, -3.147], [1.259, 8.011, -3.147], [2.518, 3.561, -3.147], [-3.777, 8.011, -3.147], [0.0, 3.561, -3.147], [3.777, 4.451, -3.147], [0.0, 7.121, -3.147], [-1.259, 4.451, -3.147], [0.0, 0.0, -3.147], [-1.259, 8.011, -3.147], [-2.518, 3.561, -3.147], [1.259, 4.451, -3.147], [-1.259, 8.902, -1.888], [-2.518, 6.231, -1.888], [3.777, 5.341, -1.888], [2.518, 2.67, -1.888], [1.259, 5.341, -1.888], [0.0, 2.67, -1.888], [-3.777, 5.341, -1.888], [0.0, 6.231, -1.888], [1.259, 1.78, -1.888], [0.0, 9.792, -1.888], [-1.259, 5.341, -1.888], [2.518, 6.231, -1.888], [0.0, 0.0, -0.629], [-1.259, 8.011, -0.629], [0.0, 3.561, -0.629], [3.777, 4.451, -0.629], [-2.518, 3.561, -0.629], [1.259, 4.451, -0.629], [-2.518, 7.121, -0.629], [1.259, 8.011, -0.629], [2.518, 3.561, -0.629], [1.259, 0.89, -0.629], [0.0, 7.121, -0.629], [-1.259, 4.451, -0.629], [1.259, 1.78, 0.629], [0.0, 9.792, 0.629], [1.259, 5.341, 0.629], [0.0, 2.67, 0.629], [-1.259, 5.341, 0.629], [2.518, 6.231, 0.629], [-1.259, 8.902, 0.629], [-2.518, 6.231, 0.629], [-1.259, 1.78, 0.629], [2.518, 2.67, 0.629], [-3.777, 5.341, 0.629], [0.0, 6.231, 0.629], [2.518, 3.561, 1.888], [1.259, 0.89, 1.888], [-2.518, 3.561, 1.888], [1.259, 4.451, 1.888], [0.0, 7.121, 1.888], [-1.259, 4.451, 1.888], [0.0, 0.0, 1.888], [-1.259, 8.011, 1.888], [0.0, 3.561, 1.888], [3.777, 4.451, 1.888], [-2.518, 7.121, 1.888], [1.259, 8.011, 1.888], [-1.259, 1.78, 3.147], [2.518, 2.67, 3.147], [-1.259, 5.341, 3.147], [2.518, 6.231, 3.147], [-3.777, 5.341, 3.147], [0.0, 6.231, 3.147], [1.259, 1.78, 3.147], [0.0, 9.792, 3.147], [1.259, 5.341, 3.147], [0.0, 2.67, 3.147], [-1.259, 8.902, 3.147], [-2.518, 6.231, 3.147], [-1.258, 8.011, 4.405], [-2.517, 7.121, 4.405], [1.257, 4.449, 4.403], [3.775, 4.451, 4.405], [-2.516, 3.562, 4.402], [1.26, 8.011, 4.403], [0.0, 0.001, 4.404], [-1.258, 4.453, 4.403], [-0.002, 3.56, 4.404], [0.001, 7.122, 4.404], [2.516, 3.56, 4.406], [-3.775, 8.013, 4.405], [-1.26, 8.915, 5.657], [-1.258, 5.356, 5.659], [-3.774, 5.352, 5.659], [1.259, 1.791, 5.663], [-1.258, 1.798, 5.658], [0.001, 6.218, 5.659], [1.258, 5.355, 5.658], [2.516, 6.218, 5.656], [-2.518, 6.218, 5.663], [2.518, 2.658, 5.663], [0.001, 9.775, 5.661], [0.002, 2.661, 5.66], [1.262, 7.98, 6.852], [-1.259, 4.426, 6.856], [-1.259, 7.984, 6.85], [-3.775, 7.982, 6.858], [1.256, 4.424, 6.856], [3.776, 4.428, 6.854], [-2.516, 7.146, 6.864], [2.516, 3.592, 6.859], [-2.515, 3.584, 6.855], [-0.002, 3.587, 6.859], [-0.0, 7.151, 6.855], [-0.002, 0.028, 6.858], [1.259, 8.494, 8.091], [1.264, 1.366, 8.1], [-1.256, 4.937, 8.097], [1.261, 4.934, 8.095], [-1.25, 8.504, 8.086], [3.784, 4.939, 8.092], [-2.522, 6.649, 8.111], [2.508, 3.097, 8.107], [0.005, 6.656, 8.101], [-0.007, 10.213, 8.103], [2.51, 6.645, 8.101], [0.0, 3.074, 8.101], [0.131, 3.695, 11.194], [1.48, 7.915, 11.169], [-1.904, 8.846, 11.171], [-2.768, 6.557, 11.479], [2.622, 5.654, 12.288], [0.804, 1.005, 12.283], [-0.633, 6.755, 12.324], [-1.604, 4.469, 12.421], [0.047, 9.297, 12.418], [1.952, 3.305, 12.455], [-0.38, 2.56, 13.554], [1.281, 7.251, 13.622], [-2.033, 8.435, 13.621], [-2.912, 6.063, 13.844], [3.842, 3.72, 13.854], [0.479, 4.862, 13.857], [0.042, 9.061, 14.933], [-1.636, 4.307, 14.923], [1.752, 3.115, 14.936], [0.898, 0.767, 14.937], [-0.787, 6.687, 14.965], [2.57, 5.507, 14.961], [-2.025, 8.513, 16.086], [1.325, 7.329, 16.079], [-0.347, 2.583, 16.048], [-2.887, 6.078, 16.302], [0.465, 4.885, 16.324], [3.829, 3.711, 16.324], [-0.012, 8.861, 17.48], [-1.696, 4.107, 17.471], [1.66, 2.922, 17.477], [0.827, 0.551, 17.481], [-0.856, 6.483, 17.488], [2.501, 5.3, 17.483], [-2.176, 8.081, 18.656], [1.178, 6.893, 18.656], [-0.501, 2.145, 18.649], [-3.037, 5.643, 18.878], [0.317, 4.453, 18.88], [3.677, 3.268, 18.879], [-0.081, 8.662, 20.034], [-1.763, 3.911, 20.022], [1.597, 2.724, 20.027], [-4.282, 7.466, 20.021], [-0.924, 6.279, 20.025], [2.43, 5.09, 20.02]]}}, {"contact_face": "(201)", "contact_strains_percent": [1.0, -4.3], "area_angstrom2": 35.9, "formula": "C112F16Ga17Ni27", "electron_barrier_eV": 0.84, "hole_barrier_eV": 4.46, "interface_energy_J_per_m2": -3.0, "k_mesh": [6, 6, 1], "largest_force_eV_per_angstrom": 0.178, "relaxation_settled": true, "thickest_mixed_layer_angstrom": 0.0, "contact_atoms": 44, "contact_atoms_over_3.6_angstrom_from_the_semiconductors": 44, "structure_from_the_learned_potential": {"lattice_angstrom": [[5.035, 3.561, 0.0], [-5.035, 3.561, 0.0], [0.134, -1.751, 36.148]], "species": ["Ni", "Ni", "Ga", "Ga", "Ni", "Ni", "Ni", "Ga", "Ni", "Ni", "Ga", "Ga", "F", "F", "F", "F", "F", "F", "F", "F", "C", "C", "C", "C", "C", "C", "C", "C", "C", "C", "C", "C", "C", "C", "C", "C", "C", "C", "C", "C", "C", "C", "C", "C", "C", "C", "C", "C", "C", "C", "C", "C", "C", "C", "C", "C", "C", "C", "C", "C", "C", "C", "C", "C", "C", "C", "C", "C", "C", "C", "C", "C", "C", "C", "C", "C", "C", "C", "C", "C", "C", "C", "C", "C", "C", "C", "C", "C", "C", "C", "C", "C", "C", "C", "C", "C", "C", "C", "C", "C", "C", "C", "C", "C", "C", "C", "C", "C", "C", "C", "C", "C", "C", "C", "C", "C", "C", "C", "C", "C", "C", "C", "C", "C", "C", "C", "C", "C", "C", "C", "C", "C", "F", "F", "F", "F", "F", "F", "F", "F", "Ga", "Ga", "Ni", "Ni", "Ga", "Ni", "Ni", "Ni", "Ga", "Ga", "Ni", "Ni", "Ni", "Ga", "Ni", "Ni", "Ni", "Ni", "Ga", "Ga", "Ni", "Ga", "Ni", "Ni", "Ni", "Ni", "Ga", "Ga", "Ni", "Ga", "Ni", "Ni"], "cartesian_positions_angstrom": [[0.217, 0.247, -14.353], [0.218, 3.825, -14.354], [2.717, 3.609, -14.31], [-2.319, 4.024, -14.309], [-1.258, 2.036, -13.162], [1.319, 2.035, -13.03], [-1.061, 5.597, -12.94], [1.362, 5.598, -12.895], [2.539, 3.779, -11.883], [-2.496, 3.849, -11.88], [-0.046, 3.626, -11.849], [-0.047, 0.449, -11.844], [2.534, 3.106, -9.427], [-2.517, 3.107, -9.432], [0.006, 6.653, -9.405], [0.002, 3.11, -9.413], [-1.248, 1.402, -9.355], [1.268, 4.952, -9.362], [1.258, 1.403, -9.358], [-1.253, 4.96, -9.358], [2.524, 3.589, -8.131], [-2.519, 3.594, -8.14], [-0.001, 0.036, -8.13], [0.003, 3.592, -8.125], [1.264, 4.417, -8.117], [3.778, 4.427, -8.112], [-3.779, 4.42, -8.114], [-1.258, 4.419, -8.11], [2.524, 2.653, -6.927], [-2.518, 2.659, -6.94], [0.007, 2.648, -6.933], [1.262, 5.352, -6.933], [0.001, 6.21, -6.937], [1.269, 1.791, -6.924], [-1.26, 1.798, -6.922], [-1.258, 5.353, -6.924], [2.52, 3.56, -5.665], [-2.512, 3.562, -5.671], [1.266, 4.454, -5.67], [0.009, 3.563, -5.673], [3.775, 4.449, -5.668], [-3.774, 4.446, -5.669], [-0.001, 0.001, -5.675], [-1.253, 4.449, -5.672], [1.258, 5.341, -4.41], [-2.513, 2.663, -4.409], [0.0, 2.668, -4.412], [-0.003, 6.229, -4.411], [-1.254, 1.774, -4.407], [2.521, 2.662, -4.407], [1.26, 1.78, -4.411], [-1.256, 5.334, -4.412], [-2.518, 3.561, -3.147], [1.259, 4.451, -3.147], [0.0, 0.0, -3.147], [-1.259, 4.451, -3.147], [0.0, 3.561, -3.147], [-1.259, 0.89, -3.147], [2.518, 3.561, -3.147], [1.259, 0.89, -3.147], [-1.259, 5.341, -1.888], [-2.518, 2.67, -1.888], [1.259, 1.78, -1.888], [0.0, 6.231, -1.888], [1.259, 5.341, -1.888], [0.0, 2.67, -1.888], [-1.259, 1.78, -1.888], [2.518, 2.67, -1.888], [0.0, 0.0, -0.629], [-1.259, 4.451, -0.629], [2.518, 3.561, -0.629], [1.259, 0.89, -0.629], [-2.518, 3.561, -0.629], [1.259, 4.451, -0.629], [0.0, 3.561, -0.629], [-1.259, 0.89, -0.629], [1.259, 1.78, 0.629], [0.0, 6.231, 0.629], [-1.259, 1.78, 0.629], [2.518, 2.67, 0.629], [-1.259, 5.341, 0.629], [-2.518, 2.67, 0.629], [1.259, 5.341, 0.629], [0.0, 2.67, 0.629], [2.518, 3.561, 1.888], [1.259, 0.89, 1.888], [0.0, 3.561, 1.888], [-1.259, 0.89, 1.888], [0.0, 0.0, 1.888], [-1.259, 4.451, 1.888], [-2.518, 3.561, 1.888], [1.259, 4.451, 1.888], [-1.259, 1.78, 3.147], [2.518, 2.67, 3.147], [1.259, 5.341, 3.147], [0.0, 2.67, 3.147], [1.259, 1.78, 3.147], [0.0, 6.231, 3.147], [-1.259, 5.341, 3.147], [-2.518, 2.67, 3.147], [-1.256, 4.447, 4.41], [-2.514, 3.558, 4.413], [-3.782, 4.439, 4.406], [-0.003, 3.555, 4.406], [2.515, 3.566, 4.409], [-0.011, -0.006, 4.413], [3.775, 4.453, 4.412], [1.25, 4.45, 4.412], [-1.265, 5.342, 5.668], [2.513, 2.667, 5.663], [0.0, 2.665, 5.661], [-0.004, 6.225, 5.671], [-1.259, 1.78, 5.674], [1.258, 5.343, 5.676], [1.258, 1.778, 5.669], [-2.517, 2.666, 5.67], [2.516, 3.571, 6.92], [0.003, 3.567, 6.922], [0.001, 0.01, 6.923], [-2.521, 3.571, 6.922], [3.776, 4.431, 6.936], [-1.257, 4.426, 6.93], [1.259, 4.429, 6.935], [-3.778, 4.429, 6.931], [-2.512, 2.64, 8.107], [0.005, 2.644, 8.115], [2.521, 2.636, 8.104], [-0.002, 6.199, 8.11], [-1.253, 1.817, 8.126], [-1.257, 5.372, 8.123], [1.261, 5.374, 8.131], [1.263, 1.81, 8.134], [-0.024, 6.752, 9.349], [-2.52, 3.198, 9.345], [0.014, 3.2, 9.352], [2.525, 3.201, 9.333], [-1.258, 4.888, 9.414], [-1.257, 1.349, 9.418], [1.265, 4.911, 9.434], [1.251, 1.336, 9.433], [-1.24, 2.264, 11.813], [-1.241, 5.437, 11.817], [1.214, 5.661, 11.836], [1.212, 2.028, 11.839], [2.387, 3.848, 12.855], [-0.225, 0.287, 12.902], [-2.607, 3.846, 12.995], [-0.026, 3.848, 13.128], [1.033, 5.835, 14.27], [1.032, 1.86, 14.271], [-1.502, 2.057, 14.318], [-1.503, 5.636, 14.317], [2.067, 3.847, 15.371], [-0.344, 3.847, 15.531], [-0.347, 0.285, 15.535], [-2.76, 3.846, 15.663], [0.798, 2.068, 16.788], [0.799, 5.624, 16.788], [-1.723, 1.845, 16.805], [-1.724, 5.848, 16.805], [-0.688, 3.846, 17.924], [-3.094, 3.846, 18.056], [1.941, 3.845, 18.056], [4.572, 3.845, 18.188], [-1.952, 2.063, 19.322], [-1.951, 5.628, 19.322], [0.571, 5.406, 19.306], [0.57, 2.286, 19.306], [-3.428, 3.845, 20.447], [4.228, 3.846, 20.582], [-0.805, 3.845, 20.576], [1.816, 3.845, 20.738]]}, "structure_relaxed_in_r2scan": {"lattice_angstrom": [[5.035, 3.561, 0.0], [-5.035, 3.561, 0.0], [0.175, -1.716, 37.624]], "species": ["Ni", "Ni", "Ga", "Ga", "Ni", "Ni", "Ni", "Ga", "Ni", "Ni", "Ga", "Ga", "F", "F", "F", "F", "F", "F", "F", "F", "C", "C", "C", "C", "C", "C", "C", "C", "C", "C", "C", "C", "C", "C", "C", "C", "C", "C", "C", "C", "C", "C", "C", "C", "C", "C", "C", "C", "C", "C", "C", "C", "C", "C", "C", "C", "C", "C", "C", "C", "C", "C", "C", "C", "C", "C", "C", "C", "C", "C", "C", "C", "C", "C", "C", "C", "C", "C", "C", "C", "C", "C", "C", "C", "C", "C", "C", "C", "C", "C", "C", "C", "C", "C", "C", "C", "C", "C", "C", "C", "C", "C", "C", "C", "C", "C", "C", "C", "C", "C", "C", "C", "C", "C", "C", "C", "C", "C", "C", "C", "C", "C", "C", "C", "C", "C", "C", "C", "C", "C", "C", "C", "F", "F", "F", "F", "F", "F", "F", "F", "Ga", "Ga", "Ni", "Ni", "Ga", "Ni", "Ni", "Ni", "Ga", "Ga", "Ni", "Ni", "Ni", "Ga", "Ni", "Ni", "Ni", "Ni", "Ga", "Ga", "Ni", "Ga", "Ni", "Ni", "Ni", "Ni", "Ga", "Ga", "Ni", "Ga", "Ni", "Ni"], "cartesian_positions_angstrom": [[0.212, 0.181, -15.09], [0.213, 3.757, -15.089], [2.716, 3.534, -15.065], [-2.32, 3.964, -15.064], [-1.257, 1.969, -13.917], [1.325, 1.969, -13.776], [-1.033, 5.529, -13.672], [1.363, 5.53, -13.641], [2.546, 3.707, -12.652], [-2.488, 3.791, -12.652], [-0.036, 3.534, -12.563], [-0.036, 0.403, -12.564], [2.522, 3.049, -9.343], [-2.518, 3.051, -9.34], [0.001, 6.609, -9.338], [-0.0, 3.048, -9.337], [-1.254, 1.336, -9.387], [1.259, 4.899, -9.386], [1.258, 1.337, -9.384], [-1.262, 4.895, -9.384], [2.52, 3.585, -8.114], [-2.518, 3.585, -8.112], [0.002, 0.024, -8.11], [-0.001, 3.587, -8.11], [1.26, 4.42, -8.128], [3.779, 4.422, -8.126], [-3.776, 4.422, -8.127], [-1.26, 4.422, -8.126], [2.517, 2.659, -6.918], [-2.518, 2.662, -6.916], [0.001, 2.66, -6.918], [1.26, 5.355, -6.926], [-0.0, 6.219, -6.915], [1.259, 1.793, -6.925], [-1.259, 1.796, -6.924], [-1.26, 5.354, -6.925], [2.518, 3.558, -5.662], [-2.518, 3.562, -5.66], [1.26, 4.45, -5.667], [0.0, 3.56, -5.662], [3.776, 4.45, -5.665], [-3.776, 4.452, -5.664], [0.001, 0.0, -5.66], [-1.258, 4.451, -5.666], [1.259, 5.34, -4.407], [-2.518, 2.672, -4.405], [0.0, 2.673, -4.405], [-0.001, 6.231, -4.404], [-1.258, 1.78, -4.406], [2.518, 2.67, -4.403], [1.258, 1.78, -4.405], [-1.259, 5.338, -4.406], [-2.518, 3.561, -3.147], [1.259, 4.451, -3.147], [0.0, 0.0, -3.147], [-1.259, 4.451, -3.147], [0.0, 3.561, -3.147], [-1.259, 0.89, -3.147], [2.518, 3.561, -3.147], [1.259, 0.89, -3.147], [-1.259, 5.341, -1.888], [-2.518, 2.67, -1.888], [1.259, 1.78, -1.888], [0.0, 6.231, -1.888], [1.259, 5.341, -1.888], [0.0, 2.67, -1.888], [-1.259, 1.78, -1.888], [2.518, 2.67, -1.888], [0.0, 0.0, -0.629], [-1.259, 4.451, -0.629], [2.518, 3.561, -0.629], [1.259, 0.89, -0.629], [-2.518, 3.561, -0.629], [1.259, 4.451, -0.629], [0.0, 3.561, -0.629], [-1.259, 0.89, -0.629], [1.259, 1.78, 0.629], [0.0, 6.231, 0.629], [-1.259, 1.78, 0.629], [2.518, 2.67, 0.629], [-1.259, 5.341, 0.629], [-2.518, 2.67, 0.629], [1.259, 5.341, 0.629], [0.0, 2.67, 0.629], [2.518, 3.561, 1.888], [1.259, 0.89, 1.888], [0.0, 3.561, 1.888], [-1.259, 0.89, 1.888], [0.0, 0.0, 1.888], [-1.259, 4.451, 1.888], [-2.518, 3.561, 1.888], [1.259, 4.451, 1.888], [-1.259, 1.78, 3.147], [2.518, 2.67, 3.147], [1.259, 5.341, 3.147], [0.0, 2.67, 3.147], [1.259, 1.78, 3.147], [0.0, 6.231, 3.147], [-1.259, 5.341, 3.147], [-2.518, 2.67, 3.147], [-1.259, 4.452, 4.405], [-2.517, 3.561, 4.406], [-3.777, 4.451, 4.405], [-0.0, 3.561, 4.405], [2.517, 3.561, 4.404], [-0.001, -0.0, 4.405], [3.776, 4.451, 4.403], [1.259, 4.451, 4.403], [-1.26, 5.342, 5.661], [2.518, 2.672, 5.663], [-0.001, 2.67, 5.662], [0.0, 6.23, 5.663], [-1.258, 1.779, 5.66], [1.258, 5.339, 5.66], [1.259, 1.782, 5.661], [-2.518, 2.668, 5.663], [2.517, 3.575, 6.922], [-0.002, 3.574, 6.92], [0.001, 0.013, 6.92], [-2.518, 3.573, 6.92], [3.778, 4.438, 6.916], [-1.26, 4.44, 6.916], [1.257, 4.438, 6.916], [-3.776, 4.439, 6.916], [-2.517, 2.639, 8.118], [-0.002, 2.641, 8.119], [2.518, 2.643, 8.121], [0.002, 6.201, 8.119], [-1.259, 1.804, 8.112], [-1.259, 5.37, 8.109], [1.26, 5.365, 8.111], [1.259, 1.809, 8.111], [0.0, 6.689, 9.372], [-2.516, 3.132, 9.37], [0.0, 3.13, 9.373], [2.517, 3.132, 9.374], [-1.26, 4.84, 9.343], [-1.263, 1.282, 9.348], [1.264, 4.846, 9.35], [1.261, 1.281, 9.347], [-1.268, 2.245, 12.495], [-1.269, 5.375, 12.493], [1.18, 5.642, 12.568], [1.182, 1.98, 12.567], [2.362, 3.811, 13.544], [-0.28, 0.251, 13.597], [-2.628, 3.811, 13.7], [-0.043, 3.812, 13.836], [1.013, 5.807, 14.981], [1.013, 1.817, 14.981], [-1.519, 2.024, 15.011], [-1.519, 5.601, 15.011], [2.04, 3.812, 16.057], [-0.354, 3.812, 16.23], [-0.357, 0.252, 16.219], [-2.75, 3.813, 16.346], [0.796, 2.028, 17.498], [0.796, 5.598, 17.498], [-1.727, 1.792, 17.511], [-1.727, 5.833, 17.511], [-0.683, 3.813, 18.633], [-3.085, 3.813, 18.77], [1.95, 3.813, 18.767], [4.583, 3.813, 18.904], [-1.93, 2.038, 20.041], [-1.93, 5.589, 20.041], [0.592, 5.354, 20.029], [0.592, 2.273, 20.03], [-3.418, 3.813, 21.194], [4.256, 3.813, 21.31], [-0.775, 3.813, 21.322], [1.862, 3.814, 21.474]]}}], "notes_on_the_results": {"notes": ["the relaxation of cells 1 and 3 stopped before it had settled, so those values aren't a fully relaxed interface's", "the search could add or remove atoms at the chemical potentials given, as if from a reservoir, and the interface energy includes what that gained; had the two crystals been their only source, with pure elements left over, the same cells would give −2.82 J/m², or less if those elements reacted in turn"]}, "run_times": ["structure search with the learned potential PET-MAD, 4 runs (156 to 232 atoms): 1,361 to 2,493 s each on 16 vCPUs (AMD EPYC).", "r²SCAN relaxation in our DFT code, 4 runs (156 to 232 atoms): 471 to 775 s each on 16 vCPUs (AMD EPYC, Intel Xeon).", "r²SCAN single point in our DFT code, 4 runs (156 to 232 atoms): 991 to 1,762 s each on 16 vCPUs (AMD EPYC, Intel Xeon)."]}